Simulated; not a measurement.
{"material": "amorphous SiO₂/largely crystalline HfO₂ with an oxide layer of 75% Sr and 25% Ho", "family": "dipole layers between amorphous silica and largely crystalline hafnia", "design": {"dopant": "Sr", "codopant": "Ho", "share": 25}, "added_cations_1e14_per_cm2": {"Ho": 1.81, "Sr": 5.44}, "method": "Learned potentials made this structure. NEP89 quenched the two films, and PET-MAD relaxed them, and then, with every mass set to 25 u, melted the middle of the stack at 5000 K, held it at 3200 K for 4.5 ps, cooled it to 1400 K in 9 ps and then to 100 K, and relaxed it. r²SCAN in our DFT code at 500 eV (PAW, Γ point, dipole correction) then relaxed it for up to 12 steps, towards 0.12 eV/Å. Atoms tagged 0 stayed where the potentials put them, and those tagged 2 moved as one body. The undoped stacks' and crystalline oxides' values were calculated beforehand in our DFT code, with the same PAW files. A threshold shift is the vacuum step of a blank, which is the same stack with a layer of HfO₂, less this stack's. The learned potential is poor for open 4f shells, so it melted Y in place of Ho, and only the DFT relaxation tells the two apart. There Ho is trivalent, with its 4f electrons held in the core, so their levels are left out of the gap.", "check_against_measurements": "This method missed its check: for six elements, differences between mean shifts were 0.32 V off, where 0.25 was allowed and predicting no change gives 0.44. That supports a large change's direction, and not its size. The other quantities are unchecked. No measured shift was compared for Ho. Measured with Sr alone, in other stacks: the most negative of five caps of unknown dose (Kirsch et al., Applied Physics Letters, 2008), whose shifts were 0.25 to 0.6 V in size (Sivasubramani et al., VLSI Symposium 2007).", "limits": "There is no silicon channel, gate metal or fixed charge, and the layer was put at the interface by hand. The potentials have no explicit long-range electrostatics. PET-MAD's energies favour large dipoles more than r²SCAN's do, so it probably exaggerates differences between layers. The slab's free faces can set its gap. The melt's height is fixed by an assumed volume for each oxide, which the added thickness mostly repeats.", "note": "This is one small glass. Its step scatters from glass to glass by 0.6 to 1.2 V, depending on the layer, so only the mean of many is a prediction. A state's shares are as our DFT code divides it among the atoms, and another division would give other shares.", "caution": "Some of these results are doubtful; see the notes after them.", "zero_of_the_shifts": "The blank only adds HfO₂ to HfO₂, which should shift nothing, yet its vacuum step lies 0.26 ± 0.05 V from that of the stack with no layer, for an unknown cause. So the zero of these shifts is unsure by about that much, and those from the blank were mostly more negative than the measured ones.", "threshold_shift_of_all_cells_V": {"mean": -0.954, "standard_error": 0.081, "cells": 128, "mean_from_the_stack_with_no_layer": -0.689}, "r2SCAN": {"vacuum_step_hafnia_less_silica_eV": -1.473, "slab_gap_eV": 4.223, "highest_filled_state_shares": {"O": 0.96, "Si": 0.0, "Hf": 0.02, "Sr": 0.01, "Ho": 0.01}, "lowest_empty_state_shares": {"O": 0.4, "Si": 0.0, "Hf": 0.6, "Sr": 0.0, "Ho": 0.0}, "threshold_shift_V": -0.154, "largest_force_left_eV_per_angstrom": 0.099, "dopants": {"Ho": {"effective_coordination_number": 4.42, "oxygen_bond_angstrom": 2.188, "share_of_its_oxygens_on_Si": 0.67, "share_of_its_oxygens_on_Hf": 0.33}, "Sr": {"effective_coordination_number": 5.11, "oxygen_bond_angstrom": 2.511, "share_of_its_oxygens_on_Si": 0.7, "share_of_its_oxygens_on_Hf": 0.37}}, "Si_O_Si_bridges": 41, "oxygens_on_one_Si": 15, "O_O_bonds": 0}, "structure_from_the_learned_potentials": {"cell_angstrom": [10.5, 10.5, 29.0], "elements": "O O O Si O Si Si Si O O O O O O Si O Si Si O O O O O O Si O Si O O Si Si Si O Si O O O Si Si O O O O O O O O Si O O O Si O Si O O O O O O Si O Si O Si O Si O Si O Si O O O O O O O Hf O O O O O O Hf Hf Hf O Hf O Hf O O Hf O O O O O O O O O O Hf O O Hf O O O O Hf O Hf Hf O O O O Hf O Hf O O Hf O O O Hf Hf O O Hf Hf Hf Hf O Hf Hf O O Hf Sr O O O O Sr O Sr Sr O O O Ho Sr Sr Ho O", "tags": "10100011111111100111100011000101010111110011101110101110000000100111000011211211212212221111122212121121122211221111222221211221111121222221222111111111111111111", "positions_angstrom": [[3.897, 6.304, 10.525], [4.009, 0.845, 5.801], [4.069, 9.934, 14.419], [4.506, 9.771, 5.916], [3.148, 3.468, 6.268], [2.521, 4.906, 6.864], [3.074, 5.037, 9.859], [8.234, 3.05, 8.964], [5.241, 0.356, 12.236], [8.413, 7.691, 12.706], [8.164, 0.365, 13.195], [10.408, 9.573, 12.609], [1.673, 5.026, 10.735], [3.255, 4.966, 16.359], [5.175, 2.095, 15.906], [4.399, 2.02, 8.161], [7.486, 9.611, 6.107], [5.233, 3.11, 9.228], [10.211, 4.123, 15.046], [3.298, 0.236, 10.469], [3.662, 7.427, 13.716], [7.993, 0.663, 5.966], [10.472, 0.589, 6.35], [8.596, 8.468, 5.693], [4.679, 8.377, 14.47], [6.266, 7.01, 11.342], [9.773, 7.464, 6.249], [3.448, 8.718, 5.204], [9.188, 4.302, 8.378], [4.204, 0.78, 13.466], [3.411, 1.947, 6.863], [6.854, 7.2, 12.858], [0.634, 7.739, 5.359], [9.769, 3.395, 13.65], [2.069, 1.305, 7.522], [2.791, 1.319, 13.057], [0.398, 6.985, 12.181], [9.763, 8.173, 11.949], [0.967, 5.429, 12.206], [6.695, 3.059, 8.412], [2.666, 6.396, 6.156], [0.243, 10.16, 8.746], [9.521, 8.425, 10.372], [10.316, 4.291, 12.366], [8.158, 3.31, 13.668], [9.349, 5.873, 6.176], [5.763, 9.878, 9.838], [9.733, 0.323, 13.564], [1.517, 7.959, 9.713], [8.902, 1.745, 8.244], [3.659, 3.535, 10.097], [9.834, 4.478, 6.89], [5.769, 4.784, 9.76], [4.85, 0.482, 10.606], [8.313, 2.818, 10.554], [1.863, 9.152, 7.045], [10.144, 7.732, 7.826], [6.03, 9.548, 5.334], [9.42, 3.087, 6.084], [0.948, 4.583, 7.038], [9.185, 1.55, 6.644], [3.348, 5.159, 8.222], [5.511, 6.342, 10.072], [7.209, 9.273, 7.67], [2.166, 7.961, 5.93], [5.556, 1.981, 10.459], [0.162, 8.529, 9.156], [6.54, 5.888, 13.698], [1.078, 0.036, 7.406], [4.611, 9.432, 7.513], [5.838, 8.989, 8.468], [5.655, 7.423, 8.856], [0.837, 10.031, 18.002], [1.94, 5.294, 13.473], [1.743, 4.267, 23.743], [5.52, 3.687, 16.062], [8.446, 7.648, 19.546], [4.182, 0.758, 23.793], [9.767, 0.813, 18.515], [8.377, 4.21, 20.058], [1.778, 2.521, 21.786], [0.676, 5.541, 17.995], [1.742, 0.767, 23.74], [6.994, 7.762, 23.744], [0.589, 0.751, 20.178], [5.619, 4.262, 22.27], [0.371, 4.264, 22.268], [8.288, 6.01, 23.368], [0.606, 4.238, 20.197], [7.037, 2.545, 19.68], [8.386, 0.72, 19.955], [1.858, 5.911, 19.58], [5.956, 5.93, 17.915], [4.184, 4.26, 23.794], [5.619, 0.76, 22.271], [9.432, 0.763, 23.796], [6.113, 9.477, 18.109], [1.78, 9.512, 21.786], [6.134, 8.457, 13.687], [9.435, 4.262, 23.793], [3.522, 9.278, 18.323], [1.086, 7.782, 19.96], [9.751, 2.515, 21.978], [3.782, 1.577, 16.624], [8.224, 7.498, 16.153], [8.286, 9.51, 23.369], [9.756, 9.515, 21.98], [4.503, 2.51, 21.98], [7.407, 9.415, 19.656], [5.398, 2.628, 18.454], [7.029, 6.013, 21.784], [9.754, 6.013, 21.974], [3.51, 6.488, 18.68], [4.495, 4.483, 17.864], [5.883, 7.714, 20.028], [9.752, 4.096, 18.614], [8.285, 2.512, 23.37], [4.504, 9.509, 21.978], [7.03, 9.507, 21.787], [6.994, 4.264, 23.74], [1.744, 7.761, 23.737], [4.807, 0.629, 18.248], [1.78, 6.009, 21.781], [9.485, 7.592, 17.537], [8.775, 9.615, 17.928], [4.504, 6.01, 21.977], [0.368, 0.766, 22.27], [5.878, 0.706, 20.082], [3.138, 0.949, 19.512], [5.878, 4.363, 20.145], [1.937, 9.648, 19.566], [1.916, 2.492, 19.704], [9.436, 7.76, 23.79], [8.494, 2.501, 18.113], [0.371, 7.761, 22.265], [5.622, 7.76, 22.27], [3.035, 6.009, 23.366], [3.034, 2.512, 23.369], [4.184, 7.759, 23.794], [7.231, 5.926, 19.626], [3.036, 9.509, 23.368], [7.028, 2.511, 21.787], [6.991, 0.761, 23.74], [4.928, 7.783, 18.064], [2.78, 8.438, 11.511], [10.346, 1.851, 13.199], [8.612, 5.623, 17.941], [4.884, 8.029, 16.036], [6.197, 1.014, 16.526], [1.706, 9.755, 15.814], [0.59, 7.582, 16.277], [1.694, 1.987, 11.046], [7.668, 5.072, 15.646], [3.028, 4.062, 19.25], [5.125, 1.931, 14.23], [10.006, 10.474, 15.096], [7.217, 2.027, 12.192], [7.565, 9.737, 15.602], [4.282, 4.972, 14.082], [1.288, 5.592, 15.734], [0.573, 2.482, 18.204]]}, "structure_after_r2SCAN": {"cell_angstrom": [10.5, 10.5, 29.0], "elements": "O O O Si O Si Si Si O O O O O O Si O Si Si O O O O O O Si O Si O O Si Si Si O Si O O O Si Si O O O O O O O O Si O O O Si O Si O O O O O O Si O Si O Si O Si O Si O Si O O O O O O O Hf O O O O O O Hf Hf Hf O Hf O Hf O O Hf O O O O O O O O O O Hf O O Hf O O O O Hf O Hf Hf O O O O Hf O Hf O O Hf O O O Hf Hf O O Hf Hf Hf Hf O Hf Hf O O Hf Sr O O O O Sr O Sr Sr O O O Ho Sr Sr Ho O", "tags": "10100011111111100111100011000101010111110011101110101110000000100111000011211211212212221111122212121121122211221111222221211221111121222221222111111111111111111", "positions_angstrom": [[4.037, 6.221, 10.557], [4.009, 0.845, 5.801], [4.488, 9.836, 14.459], [4.506, 9.771, 5.916], [3.148, 3.468, 6.268], [2.521, 4.906, 6.864], [3.164, 5.005, 9.835], [8.237, 3.048, 8.945], [5.292, 0.19, 12.118], [8.636, 7.598, 12.664], [8.369, 0.284, 12.976], [10.632, 9.49, 12.612], [1.695, 5.04, 10.526], [3.621, 4.829, 16.02], [5.416, 2.026, 15.546], [4.399, 2.02, 8.161], [7.486, 9.611, 6.107], [5.278, 3.078, 9.192], [10.48, 3.988, 14.863], [3.373, 0.259, 10.312], [3.686, 7.486, 13.551], [7.993, 0.663, 5.966], [10.472, 0.589, 6.35], [8.596, 8.468, 5.693], [4.908, 8.24, 14.233], [6.606, 6.845, 11.104], [9.773, 7.464, 6.249], [3.448, 8.718, 5.204], [9.188, 4.302, 8.378], [4.303, 0.562, 13.375], [3.411, 1.947, 6.863], [7.092, 7.069, 12.634], [0.634, 7.739, 5.359], [9.958, 3.313, 13.48], [2.069, 1.305, 7.522], [2.768, 0.694, 13.032], [0.619, 6.936, 12.132], [9.972, 8.108, 11.921], [1.107, 5.364, 12.032], [6.718, 2.976, 8.352], [2.666, 6.396, 6.156], [0.243, 10.16, 8.746], [9.644, 8.397, 10.374], [10.417, 4.277, 12.221], [8.356, 3.169, 13.536], [9.349, 5.873, 6.176], [5.841, 9.866, 9.814], [9.914, 0.312, 13.426], [1.608, 7.975, 9.621], [8.902, 1.745, 8.244], [3.729, 3.507, 10.116], [9.834, 4.478, 6.89], [5.799, 4.729, 9.59], [4.916, 0.474, 10.528], [8.302, 2.837, 10.534], [1.863, 9.152, 7.045], [10.144, 7.732, 7.826], [6.03, 9.548, 5.334], [9.42, 3.087, 6.084], [0.948, 4.583, 7.038], [9.185, 1.55, 6.644], [3.348, 5.159, 8.222], [5.616, 6.269, 9.982], [7.209, 9.273, 7.67], [2.166, 7.961, 5.93], [5.614, 1.969, 10.45], [0.223, 8.523, 9.125], [6.749, 5.751, 13.438], [1.078, 0.036, 7.406], [4.611, 9.432, 7.513], [5.838, 8.989, 8.468], [5.655, 7.423, 8.856], [1.3, 9.822, 17.406], [2.204, 5.072, 13.162], [2.211, 4.039, 23.195], [5.875, 3.577, 15.659], [8.894, 7.446, 19.074], [4.65, 0.53, 23.244], [10.214, 0.606, 17.842], [8.835, 3.963, 19.505], [2.246, 2.292, 21.238], [1.087, 5.38, 17.518], [2.21, 0.539, 23.191], [7.463, 7.533, 23.195], [0.998, 0.53, 19.594], [6.088, 4.033, 21.721], [0.839, 4.036, 21.719], [8.756, 5.782, 22.819], [1.027, 3.987, 19.645], [7.542, 2.314, 19.133], [8.841, 0.55, 19.335], [2.285, 5.683, 19.09], [6.419, 5.73, 17.446], [4.653, 4.032, 23.245], [6.087, 0.531, 21.722], [9.9, 0.535, 23.247], [6.553, 9.283, 17.577], [2.248, 9.284, 21.237], [6.266, 8.326, 13.309], [9.903, 4.034, 23.245], [3.976, 9.052, 17.876], [1.499, 7.564, 19.432], [10.219, 2.287, 21.429], [4.073, 1.614, 16.38], [8.6, 7.314, 15.72], [8.754, 9.282, 22.82], [10.224, 9.287, 21.431], [4.971, 2.282, 21.432], [7.866, 9.229, 19.124], [5.887, 2.41, 17.991], [7.498, 5.784, 21.236], [10.222, 5.784, 21.426], [3.989, 6.259, 18.317], [4.933, 4.294, 17.493], [6.358, 7.518, 19.531], [10.199, 3.87, 18.038], [8.753, 2.284, 22.822], [4.972, 9.281, 21.429], [7.499, 9.278, 21.238], [7.462, 4.036, 23.192], [2.212, 7.533, 23.189], [5.203, 0.421, 17.792], [2.248, 5.781, 21.233], [9.896, 7.384, 17.069], [9.212, 9.367, 17.442], [4.973, 5.782, 21.429], [0.836, 0.537, 21.722], [6.336, 0.46, 19.555], [3.568, 0.707, 19.059], [6.315, 4.175, 19.605], [2.338, 9.432, 19.01], [2.337, 2.251, 19.143], [9.904, 7.532, 23.242], [8.923, 2.311, 17.511], [0.839, 7.533, 21.717], [6.091, 7.531, 21.722], [3.503, 5.781, 22.817], [3.502, 2.283, 22.82], [4.652, 7.531, 23.246], [7.706, 5.71, 19.118], [3.504, 9.28, 22.819], [7.496, 2.282, 21.239], [7.459, 0.532, 23.192], [5.364, 7.566, 17.666], [2.959, 8.468, 11.338], [10.555, 1.799, 12.985], [9.059, 5.441, 17.476], [5.326, 7.648, 15.656], [6.422, 0.847, 15.964], [1.89, 9.504, 15.115], [0.944, 7.387, 15.765], [1.786, 1.872, 10.985], [7.935, 4.962, 15.348], [3.454, 3.84, 18.82], [5.094, 1.934, 13.885], [10.15, 10.564, 14.988], [7.3, 1.932, 12.137], [7.778, 9.491, 15.256], [4.564, 4.875, 13.784], [1.667, 5.417, 15.363], [1.029, 2.276, 17.616]]}, "notes_on_the_results": {"known_limit": "Where our DFT code holds a lanthanide's 4f shell in the core, it uses pslibrary's PAW files with an added f projector. That projector was set by agreement with VASP, so a repeat in VASP isn't wholly independent. "}, "run_times": ["melt and quench of 2 cells with the learned potential PET-MAD, 64 runs (161 atoms): 2,515 to 6,656 s each on 4 vCPUs (AMD EPYC, Intel Xeon).", "r²SCAN relaxation in our DFT code, 128 runs (161 atoms): 128 to 1,848 s each on 16 vCPUs (AMD EPYC, Intel Xeon).", "HSE06 single point in our DFT code, 4 runs (161 atoms): 502 to 836 s each on 16 vCPUs (AMD EPYC, Intel Xeon)."]}